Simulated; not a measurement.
{"formula": "LaY3Al8", "space_group": "R3m", "property": "Bader charges", "method": {"name": "r²SCAN, with Bader's analysis of the density", "program": "our DFT code", "known_error": "In our tests on over 100 crystals, our DFT code's and VASP's mean charges of an element differed by 0.01 e in the median, and by about 0.3 e at most, in perchlorates, where our DFT code's match a calculation with all the electrons."}, "notes": ["A Bader charge is not an oxidation state: in a salt it's usually smaller, and in an alloy it also counts how the atoms share the space.", "Our own script averages the atoms' charges, and gives any maximum of the density on a bond between two like atoms of a non-metal or metalloid to those atoms.", "Electrons between the atoms, as in an electride, count as an atom's unless the density has a maximum there."], "structure": {"cell": {"a": 5.605, "c": 27.489}, "sites": [["La", "3a", 0, 0, 0], ["Y", "3a", 0, 0, 0.125], ["Y", "3a", 0, 0, 0.5003], ["Y", "3a", 0, 0, 0.6251], ["Al", "3a", 0, 0, 0.3121], ["Al", "3a", 0, 0, 0.813], ["Al", "9b", 0.1662, 0.8338, 0.3977], ["Al", "9b", 0.1673, 0.8327, 0.8944]], "relaxed_in": "r²SCAN", "starting_structure": "a calculated one from the Alexandria database"}, "values": {"mean_charges_e": {"La": 1.02, "Y": 1.4, "Al": -0.65}, "mean_basin_volumes_Å3": {"La": 23.2, "Y": 17.3, "Al": 21.8}}, "ground_state": {"method": "r²SCAN", "program": "our DFT code", "energy_above_hull_meV_per_atom": 15, "magnetic_order": "none"}, "run_times": {"this_property": ["Our DFT code, r²SCAN single point with Bader charges (12 atoms, 392 k-points): 35 s on 4 vCPUs (AMD EPYC)."]}}